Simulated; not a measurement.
{"formula": "Na2Mn2GeS6", "space_group": "C2/m", "property": "magnetic ground state among collinear orders", "method": {"name": "r²SCAN", "program": "dft", "known_error": "On insulators without a U in our tests, it told rightly whether a magnet has a net moment or is an antiferromagnet in 124 of 135, missed measured ordered moments by 0.4 μB on average, and gave an order to 9 of 22 that really have none. Its competing phases and elements may have used any of our builds. Put on one zero, their energies agreed within 0.13 meV per atom in nine of ten, but about one magnetic run in fifty ended in another state."}, "notes": ["The moments are spins alone, and a site's is that within a sphere whose radius is about 0.4 of its atom's shortest bond.", "A label such as S2 counts that element's sites, in the structure's order."], "caution": "Some of these results are doubtful; see the notes after them.", "values": {"magnetic_order": "antiferromagnetic", "kind_of_order_is_decided_in_this_method": true, "net_moment_μB_per_formula_unit": 0.0, "site_moments_μB": {"Mn": [3.6, -3.6], "S2": [0.07, -0.07]}, "list_of_orders": [{"order": "spins opposed in all of the Mn–Mn pairs at 3.45 Å, half at 3.63 Å, half at 6.97 Å and all at 7.09 Å", "energy_meV_per_magnetic_atom": -34}, {"order": "spins opposed in all of the Mn–Mn pairs at 3.45 Å, half at 3.63 Å, half at 6.97 Å and none at 7.09 Å", "energy_meV_per_magnetic_atom": -34}, {"order": "the ground state's order (spins opposed in all of the Mn–Mn pairs at 3.45 Å, all at 3.63 Å, none at 6.97 Å and all at 7.09 Å)", "energy_meV_per_magnetic_atom": -32}, {"order": "spins opposed in none of the Mn–Mn pairs at 3.45 Å, all at 3.63 Å, none at 6.97 Å and all at 7.09 Å", "energy_meV_per_magnetic_atom": -32}, {"order": "parallel spins", "energy_meV_per_magnetic_atom": 0}]}, "structure": {"cell": {"a": 6.451, "b": 10.248, "c": 7.087, "beta": 109.07}, "sites": [["Na", "4g", 0, 0.1739, 0], ["Mn", "4h", 0, 0.3342, 0.5], ["Ge", "2c", 0, 0, 0.5], ["S", "4i", 0.2676, 0, 0.3084], ["S", "8j", 0.208, 0.1677, 0.7033]], "relaxed_in": "r²SCAN", "starting_structure": "a calculated one from the Alexandria database"}, "ground_state": {"method": "r²SCAN", "program": "dft", "energy_above_hull_meV_per_atom": 57}, "notes_on_the_results": {"notes": ["By their coarse meshes of k-points, the list's energies can be several meV off.", "Spins are opposed in all of the Mn–Mn pairs at 3.40 Å and in all at 3.66 Å.", "This is the lowest state found from 17 collinear starts. The list's distances and energies, per Mn, are from rougher runs with fewer k-points, on the structure relaxed from parallel spins. With the two compared states relaxed and with the full k-points, this state lies 36 meV per Mn below parallel spins. The order that is lowest in the list ends 0.5 meV per Mn above this one. The list leaves out further states, from −32 up.", "Without a U, the gap in r²SCAN of a compound with moments on an open d shell can be several times too narrow."]}}